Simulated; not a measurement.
{"formula": "PdAl", "space_group": "P2_13", "property": "a calculation that gave no result", "of": {"calculation": "a search for hops in a learned potential", "settings": {"ion": "Al", "by": "vacancy"}}, "method": {"name": "a search for hops in a learned potential, for the crystal as relaxed in r²SCAN", "program": "UPET 0.3.1, and the DFT code"}, "structure": {"cell": {"a": 4.865}, "sites": [["Pd", "4a", 0.1022, 0.1022, 0.1022], ["Al", "4a", 0.4055, 0.4055, 0.4055]], "relaxed_in": "r²SCAN", "starting_structure": "a calculated one from the Materials Project"}, "ground_state": {"method": "r²SCAN", "program": "dft", "energy_above_hull_meV_per_atom": 0, "magnetic_order": "none"}, "notes_on_the_results": {"notes": ["No barrier is given for Al by vacancies, since the lowest path that was found between Al's own sites needs a hop of 3.01 Å, while Pd's lie 2.56 Å from them, so that a cycle of jumps through those, which isn't tried, may be lower. So DFT had no sound path to calculate. The search ran in the learned potential PET-MAD, in a supercell of 64 atoms that repeats every 9.7 Å, with the crystal's lattice held. The vacancy and its saddles were then relaxed again in a cell of 256 atoms (16.9 Å), whose energies are given. Energies are counted from the vacancy's lowest form. The lowest hop is one of 3.01 Å, with its saddle at 1.02 eV. Of 2 candidate hops, 1 was followed to a saddle. As the potential relaxes them, without DFT, the hops that it followed to a saddle cross the crystal in all three directions at 1.02 eV, which fails a check and may be far off. That figure doesn't count as a value. Every barrier, place, length and energy here, but the perfect crystal's, comes from structures that the learned potential relaxed and DFT didn't. Within one search, any second potential only recalculates the energies, with no atom moved, and its figures aren't given here."]}, "run_times": {"this_calculation": ["The learned potential PET-MAD, relaxations and nudged elastic bands for a vacancy's hops, then single points of the smaller cell in PET-OMat (63 atoms, at least 1 path, minima and saddles relaxed again with 255 atoms): 1.7 min on 16 vCPUs (AMD EPYC)."]}}